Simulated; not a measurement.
{"formula": "Zr12AgAl3", "space_group": "P4/mmm", "property": "relaxed structure and formation energy", "method": {"name": "r²SCAN", "program": "dft", "known_error": "On alloys and other crystals with few anions or none in our tests, it missed measured formation enthalpies by 0.05 eV per atom and volumes by 1.5% on average. Its competing phases and elements may have used any of our builds. Put on one zero, their energies agreed within 0.13 meV per atom in nine of ten, but about one magnetic run in fifty ended in another state."}, "notes": ["A learned potential took the relaxation's first steps, and DFT finished it. No distortion of lower symmetry was looked for, except any that an order of spins or orbitals brings, so the crystal may be unstable against one.", "The hull is built from a list of measured and predicted phases of these elements, in the same method. Most of those were relaxed by a learned potential and then loosely by DFT, which in a few left the potential's cell as it was.", "In our tests the cohesive energies of 22 transition metals missed by 0.4 eV per atom on average, and a compound carries its elements' errors in proportion.", "The states at the Fermi level are averaged over about 0.1 eV.", "A label such as Zr1 counts that element's sites, in the structure's order.", "The formation energy is relative to ω-Zr (lower in r²SCAN than its usual form), fcc Ag and fcc Al.", "Our list of phases has no other structure of this formula, so none was compared."], "values": {"formation_energy_eV_per_atom": -0.225, "energy_above_hull_meV_per_atom": 26, "cohesive_energy_eV_per_atom": 5.35, "band_gap_eV": 0.0, "states_at_fermi_level_per_eV_per_atom": 0.91, "unenhanced_sommerfeld_coefficient_mJ_per_K2_per_mol_of_atoms": 2.14, "density_g_per_cm3": 6.33, "volume_Å3_per_atom": 21.03, "magnetic_order": "none", "dimensions_of_bonding": 3, "is_polar": false, "nearest_neighbours_Å": {"Zr–Al": 3.06, "Zr–Zr": 3.07, "Zr–Ag": 3.1}, "neighbours": {"Zr1": "4 Ag at 3.10 Å and 8 Zr at 3.13 Å [cuboctahedron]", "Zr2, Zr3 and Zr5": "8 Zr at 3.07 to 3.10 Å and 4 Al at 3.09 to 3.11 Å [cuboctahedron]", "Zr4": "2 Al at 3.06 Å, 8 Zr (2 at 3.07, 4 at 3.10 and 2 at 3.13 Å) and 2 Ag at 3.13 Å [cuboctahedron]", "Ag": "12 Zr (4 at 3.10 and 8 at 3.13 Å) [cuboctahedron]", "Al1 and Al2": "12 Zr at 3.06 to 3.11 Å [cuboctahedron]"}, "lowest_mixture_of_other_formulas": [{"formula": "Zr3Al", "space_group": "Pm-3m", "share_of_atoms": 0.75, "formation_energy_eV_per_atom": -0.309, "structure_is_from": "the Materials Project"}, {"formula": "Zr2Ag", "space_group": "I4/mmm", "share_of_atoms": 0.188, "formation_energy_eV_per_atom": -0.097, "structure_is_from": "the Materials Project"}, {"formula": "Zr", "share_of_atoms": 0.062}], "energy_above_that_mixture_meV_per_atom": 26}, "structure": {"cell": {"a": 4.38, "c": 17.544}, "sites": [["Zr", "1a", 0, 0, 0], ["Zr", "1b", 0, 0, 0.5], ["Zr", "2g", 0, 0, 0.2507], ["Zr", "4i", 0, 0.5, 0.1277], ["Zr", "4i", 0, 0.5, 0.3758], ["Ag", "1c", 0.5, 0.5, 0], ["Al", "1d", 0.5, 0.5, 0.5], ["Al", "2h", 0.5, 0.5, 0.2495]], "relaxed_in": "r²SCAN", "before_relaxation": {"source": "a calculated one from the Alexandria database", "space_group": "P4/mmm", "cell": {"a": 4.389, "c": 17.569}, "sites": [["Zr", "1a", 0, 0, 0], ["Zr", "1b", 0, 0, 0.5], ["Zr", "2g", 0, 0, 0.2509], ["Zr", "4i", 0, 0.5, 0.128], ["Zr", "4i", 0, 0.5, 0.3759], ["Ag", "1c", 0.5, 0.5, 0], ["Al", "1d", 0.5, 0.5, 0.5], ["Al", "2h", 0.5, 0.5, 0.2501]]}}, "notes_on_the_results": {"notes": ["The relaxed crystal is itself among the listed phases, one from Alexandria.", "No lower state came from starting with parallel or opposed spins. The first, coarse run had moments, which died in the relaxation."]}, "run_times": {"relaxation_and_ground_state": ["The learned potential PET-MAD, first guess at the structure, which DFT may not use (16 atoms): 13 s on 4 vCPUs (AMD EPYC).", "r²SCAN single point, 17 runs (16 atoms): from 15 s (128 k-points, light settings) to 52 s (98 k-points, spin-polarised, light settings) on 4 vCPUs, summing to 9.0 min.", "r²SCAN single point, 4 runs: from 14 s (16 atoms, 98 k-points, spin-polarised, light settings) to 25 s (32 atoms, 49 k-points, spin-polarised, light settings) on 16 vCPUs (AMD EPYC), summing to 82 s.", "r²SCAN relaxation, 2 runs (16 atoms, 144 k-points, spin-polarised): 22 s (4 steps) and 28 s (5 steps) on 16 vCPUs (AMD EPYC).", "r²SCAN single point with band energies (16 atoms, 243 k-points, bands at 100 k-points): 17 s on 16 vCPUs (AMD EPYC).", "Together these used 76 vCPU-minutes."]}}